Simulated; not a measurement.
{"property": "binding energies and charge levels of a defect pair", "host": "germanium", "formula": "Ge", "space_group": "Fd-3m", "defect": "Ga on a site of Ge next to In on a site of Ge", "symbol": "Ga_Ge–In_Ge", "method": "The defects' values and the gaps are calculated by DFT, and not measured. The main ones are the hybrid HSE06's, with r²SCAN's beside them where those were obtained. The program is the DFT code, a plane-wave PAW code, at 420 eV, with one mean-value k-point in each supercell. In every functional the cell is held at r²SCAN's lattice, and the host's sites and the distances between them are r²SCAN's. At each charge r²SCAN relaxed many starts in the small cell (sites, bonds made or broken, spins and random moves), and the best of those in the main cell. HSE06 then relaxed the best few at the charges that might be stable, with further starts where a carrier might settle on one atom. In the main cell the lowest states' energies add r²SCAN's change from that k-point to a 2×2×2 mesh. Charged cells have Kumagai and Oba's correction (Phys. Rev. B 89, 195205), by our own code, with the static permittivity. Band edges are the perfect crystal's in the same functional, a hybrid's from a coarse mesh plus r²SCAN's change to a fine one, and they aren't shifted to the measured gap. A state's change to the 2×2×2 mesh is less sure where it holds a carrier weakly, since r²SCAN then leaves a level partly filled on that mesh. As a check of the size, r²SCAN's lowest structures were relaxed again in the large cell. There is no spin–orbit coupling, dispersion term or vibrational energy. Each run's spin is collinear and fixed. Open shells with no net spin were tried only on dangling bonds in a covalent crystal, or where some moments had turned over by themselves. Holes on separate anions were mostly tried only with parallel spins, so their net spin is undecided.", "known_error": "Against 60 measured levels of pairs, most of them in Si and none a deep one in an oxide, this method's HSE06 missed by 0.09 eV on average and by at most 0.42, so close levels or spins may be in the wrong order, and 14 of the 60 came out metastable or at or beyond a band's edge. Against 18 measured binding energies HSE06 missed by 0.21 eV on average and by at most 0.74, nearly always binding too strongly. Other functionals' values weren't checked against measurements. Levels in wide-gap oxides and nitrides are probably less sure, since they move with the share of exact exchange. The large cell moved about 95% of r²SCAN's levels and bindings by 0.09 eV or less, though it tends to move a layered host's further. Searching 61 defects again, with three times the random moves, found a lower state in HSE06 for 5 of them, by 0.2 to 0.5 eV, and at 7 of 183 stable charges.", "definitions": "The two parts are nearest neighbours of their kinds of site, and an interstitial lies beside its partner or on an atom beside it. A binding energy is the separate parts' energy less the pair's, so it's positive where they attract. At a fixed charge the parts share it in the cheapest way that their counted states allow, which may leave a hole (h⁺) or an electron (e⁻) to the crystal. At a given Fermi level each has its own stable charge, and electrons come and go at that level. A neutral defect is the lowest of its neutral state and its charged ones with their carriers given to the crystal, at the band's edge or self-trapped. Each charge has the lowest sites, shape and spin that were found for it, so a level may join states on unlike sites. Levels are thermodynamic. Stable charges, structures and unlabelled values are HSE06's. A level at or just beyond an edge is of a localised state, and may lie inside the real gap, above all where HSE06's is too narrow. Another functional's values are for the same charges, from its own valence band, and may lie outside its own gap. They're left out where no such state was obtained in it, or its lowest isn't counted. A state isn't counted if a carrier has over 30% of its weight spread on the far half of the atoms, so shallow, hydrogen-like levels are missing, and such a donor or acceptor shows as charged across the gap. Nor is one in which the host breaks down at an extreme charge, by joining its anions with more holes than the parts bring or by further atoms leaving their sites, though most that have a milder charge's shape do count, as do most pairs with v_O at +2. Such states weren't searched in full. A state's energy is its cell's less the perfect cell's, with its electrons exchanged at the valence band's top and no reservoir for its atoms. Its nearest atoms are in Å from its middle. An atom's moment is the spin in its share of the cell, which can be a neighbour's dangling bond's. A small v is a vacancy.", "notes_with_values_in_HSE06_unless_they_name_another_method": [], "band_gap_eV": {"HSE06": 0.75, "r2SCAN": 0.35}, "binding_energies": {"at_fixed_charge": [{"reaction": "Ga_Ge(-1) + In_Ge(-1) + 2 h⁺ → Ga_Ge–In_Ge(0)", "binding_eV": {"HSE06": -0.07}}, {"reaction": "Ga_Ge(-1) + In_Ge(-1) + h⁺ → Ga_Ge–In_Ge(-1)", "binding_eV": {"HSE06": -0.2}}, {"reaction": "Ga_Ge(-1) + In_Ge(-1) → Ga_Ge–In_Ge(-2)", "binding_eV": {"HSE06": -0.59, "r2SCAN": -0.56, "r2SCAN_in_the_large_cell": -0.56}}], "by_fermi_level_in_HSE06": [{"fermi_level": "the valence band's top", "reaction": "Ga_Ge(-1) + In_Ge(-1) → Ga_Ge–In_Ge(0) + 2 e⁻", "binding_eV": {"HSE06": -0.07}}, {"fermi_level": "mid-gap", "reaction": "Ga_Ge(-1) + In_Ge(-1) → Ga_Ge–In_Ge(-1) + e⁻", "binding_eV": {"HSE06": -0.58}}, {"fermi_level": "the conduction band's bottom", "reaction": "Ga_Ge(-1) + In_Ge(-1) → Ga_Ge–In_Ge(-2)", "binding_eV": {"HSE06": -0.59}}], "between_neutral_defects_in_HSE06": {"binding_eV": {"HSE06": -0.07}, "with_their_carriers_in_the_crystal": ["Ga_Ge(-1)", "In_Ge(-1)"]}, "further_apart_in_r2SCAN": {"charge": -2, "about": "Some pairings beyond nearest neighbours, on the nearest pair's kinds of site, each relaxed once at its spin, with no search. A negative energy means that it's bound more strongly.", "pairings": [{"sites_apart_Å": 4.01, "energy_above_the_nearest_pair_eV": {"r2SCAN": -0.34}}, {"sites_apart_Å": 4.71, "energy_above_the_nearest_pair_eV": {"r2SCAN": -0.41}}, {"sites_apart_Å": 5.68, "energy_above_the_nearest_pair_eV": {"r2SCAN": -0.42}}]}}, "stable_charges_in_HSE06": [0, -1, -2], "charge_transition_levels": [{"transition": "(0/-1)", "above_valence_band_eV": {"HSE06": 0.14, "r2SCAN": 0.05}, "below_conduction_band_in_HSE06_eV": 0.61}, {"transition": "(-1/-2)", "above_valence_band_eV": {"HSE06": 0.38, "r2SCAN": 0.25, "r2SCAN_in_the_large_cell": 0.22}, "below_conduction_band_in_HSE06_eV": 0.36}], "parts_alone": {"Ga_Ge": {"stable_charges_in_HSE06": [-1], "charge_transition_levels": []}, "In_Ge": {"stable_charges_in_HSE06": [-1], "charge_transition_levels": []}}, "states": [{"method": "HSE06, with r²SCAN's change to the finer mesh in its energy", "charge": 0, "stable_for_fermi_levels_eV": [0.0, 0.14], "net_spin_μB": 0, "structure": "One In lies on a 4-fold site of Ge, with 3 Ge at 2.55 to 2.56 Å and 1 Ga at 2.86 Å. One Ga lies 0.32 Å from a 4-fold site of Ge, with 3 Ge at 2.41 to 2.42 Å and 1 In at 2.86 Å. Those two atoms are 2.86 Å apart.", "energy_eV": {"HSE06": -792.157}, "of_which_Kumagai_Oba_correction_eV": 0, "nearest_atoms": ["In -0.82 0.83 -0.83", "Ga 0.82 -0.83 0.83", "Ge -0.83 -2.07 2.07", "Ge 2.05 -2.05 -0.85", "Ge 2.04 0.85 2.05", "Ge 0.77 2.25 -2.25", "Ge -2.23 2.23 0.79", "Ge -2.23 -0.79 -2.23"]}, {"method": "HSE06, with r²SCAN's change to the finer mesh in its energy", "charge": -1, "stable_for_fermi_levels_eV": [0.14, 0.38], "net_spin_μB": 1, "structure": "One In lies on a 4-fold site of Ge, with 3 Ge at 2.56 to 2.57 Å and 1 Ga at 2.66 Å. One Ga lies on a 4-fold site of Ge, with 3 Ge at 2.41 to 2.42 Å and 1 In at 2.66 Å. Those two atoms are 2.66 Å apart. Its largest moments, in μB, are 0.22 on Ga and 0.19 on In.", "energy_eV": {"HSE06": -792.02}, "of_which_Kumagai_Oba_correction_eV": 0.066, "nearest_atoms": ["In -0.77 0.77 -0.77", "Ga 0.77 -0.77 0.77", "Ge -0.78 -2.08 2.07", "Ge 2.07 -2.07 -0.80", "Ge 2.07 0.80 2.07", "Ge 0.74 2.24 -2.24", "Ge -2.23 -0.75 -2.24", "Ge -2.23 2.23 0.75"]}, {"method": "HSE06, with r²SCAN's change to the finer mesh in its energy", "charge": -2, "stable_for_fermi_levels_eV": [0.38, 0.75], "net_spin_μB": 0, "structure": "One Ga lies on a 4-fold site of Ge, with 3 Ge at 2.41 Å and 1 In at 2.53 Å. One In lies on a 4-fold site of Ge, with 1 Ga at 2.53 Å and 3 Ge at 2.56 Å. Those two atoms are 2.53 Å apart.", "energy_eV": {"HSE06": -791.636}, "of_which_Kumagai_Oba_correction_eV": 0.257, "nearest_atoms": ["Ga 0.73 0.73 -0.73", "In -0.73 -0.73 0.73", "Ge -0.74 2.08 -2.08", "Ge 2.08 2.08 0.74", "Ge 2.08 -0.74 -2.08", "Ge 0.70 -2.23 2.23", "Ge -2.23 0.70 2.23", "Ge -2.23 -2.23 -0.70"]}], "search": {"charges_tried": [-4, -3, -2, -1, 0, 1, 2], "r2SCAN_relaxations_in_the_small_cell": 204, "r2SCAN_relaxations_in_the_main_cell": 11, "HSE06_relaxations": 5}, "host_crystal": {"lattice": "relaxed in r²SCAN", "primitive_cell_Å": ["0.0000 2.8377 -2.8377", "-2.8373 -2.8377 0.0000", "0.0000 2.8377 2.8377"], "atoms_Å": ["Ge -2.1280 0.7094 -2.1283", "Ge -0.7093 2.1283 2.1283"], "static_permittivity_in_r2SCAN_xx_yy_zz": [17.6, 17.6, 17.6], "supercells": {"small": {"atoms": 64, "nearest_image_Å": 11.3}, "main": {"atoms": 216, "nearest_image_Å": 17.0, "matrix": [[3, 6, 3], [3, 0, 3], [3, 0, -3]], "k_point": [0.23, -0.23, -0.25]}, "large": {"atoms": 440, "nearest_image_Å": 23.7}}}, "run_times": ["search of many r²SCAN relaxations, four at a time, in the small cell, 11 runs (64 atoms): 505 to 1,422 s each on 16 vCPUs (AMD EPYC).", "r²SCAN relaxation, in the main cell: 79 s on 32 vCPUs (AMD EPYC).", "r²SCAN relaxation, in the main cell, 14 runs: 7 to 11 s each on one H100.", "HSE06 band edges, in the primitive cell (2 atoms): 10 s on 32 vCPUs (AMD EPYC).", "r²SCAN band edges, in the primitive cell, 2 runs (2 atoms): 6 to 20 s each on 32 vCPUs (AMD EPYC).", "HSE06 relaxation, in the main cell, 6 runs: 16 to 43 s each on one H100.", "r²SCAN single point, in the main cell on 2×2×2 k-points: 239 s on 32 vCPUs (AMD EPYC).", "r²SCAN single point, in the main cell on 2×2×2 k-points, 9 runs: 11 to 22 s each on one H100.", "r²SCAN single point, in the main cell, 3 runs: 5 to 8 s each on one H100.", "r²SCAN relaxation, in the large cell, 4 runs: 14 to 34 s each on one H100."]}